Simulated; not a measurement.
{"formula": "Ag2ZnSnS4", "space_group": "I-42m", "property": "lattice thermal conductivity", "of": {"temperature_K": 300}, "method": {"name": "the phonons' Boltzmann equation with three-phonon, four-phonon and isotope scattering, and wave-like tunnelling between branches, on forces from r²SCAN", "program": "The DFT code, phono3py 4.13 and FourPhonon 1.3, with our own scripts for the force constants", "known_error": "In our test of r²SCAN near 300 K on 7 crystals with such strongly damped phonons, it was typically a factor of 1.4 from the measured value, and mostly too low."}, "notes": ["The crystal is taken as perfectly ordered, and any mixing of its elements on one kind of site, as in a solid solution, would usually lower the conductivity, and greatly if their masses differ widely.", "The conductivity is a mean over directions, for the perfect lattice as it is at 0 K, whether or not that survives to this temperature.", "The force constants were fitted to the forces in 140 randomly displaced supercells, with Born charges found by perturbation theory with r²SCAN.", "The strongest bonds set the cubic forces' share, which says little of a loosely held atom.", "The carriers' medians are weighted by the heat that each mode carries, and that of the free path needn't be the product of the other two. These medians follow whichever modes still carry the heat, so more scattering can raise them.", "Branches are counted from the lowest at each wavevector.", "The phonons' mesh has 1,210 wavevectors, and a listed mode's share of the heat is that of all its equivalent wavevectors together. The modes nearest Γ also stand for the longer waves that the mesh misses, so their shares, and those of the lowest frequencies, depend on the mesh. The four-phonon rates are sampled at random, so the lifetime and share of a mode that is scattered mostly that way can be far off.", "Tunnelling between branches is in the conductivity, and is left out of the shares of the heat and of the medians. Tunnelling isn't calculated again for any figure in grains, with one isotope or without four-phonon scattering.", "The grains' walls are taken to scatter every phonon.", "Wavevectors q are in the reciprocal axes of the conventional cell.", "The values leave out spin–orbit coupling.", "The remaining notes are on the crystal's structure and ground state.", "A real form can lie above another if it is made at high pressure or temperature. DFT can also misrank two forms, as r²SCAN puts rutile above anatase, and hcp Co above bcc.", "r²SCAN puts Cu's and Ag's filled d levels too high, so such a compound's gap is typically 0.6 to 1.1 eV too narrow, and can close."], "caution": "Some of these results are doubtful; see the notes after them.", "structure": {"cell": {"a": 5.48, "c": 12.211}, "sites": [["Ag", "4d", 0, 0.5, 0.25], ["Zn", "2a", 0, 0, 0], ["Sn", "2b", 0, 0, 0.5], ["S", "8i", 0.2443, 0.2443, 0.1145]], "relaxed_in": "r²SCAN", "starting_structure": "a calculated one from the Materials Project"}, "values": {"conductivity_W_per_m_K": 1.3, "conductivity_by_axis_W_per_m_K": {"a": 1.6, "b": 1.6, "c": 0.86}, "isotopically_pure_conductivity_W_per_m_K": 1.3, "conductivity_in_100_nm_grains_W_per_m_K": 1.1, "lattice_thermal_diffusivity_mm2_per_s": 0.8, "isochoric_heat_capacity_MJ_per_m3_K": 1.67, "heat_carriers": {"median_free_path_nm": 7.6, "median_speed_km_per_s": 1.8, "median_lifetime_ps": 4.0, "percent_of_heat_capacity_that_carries_half_the_heat": 2.3}, "frequency_below_which_heat_is_carried_cm-1": {"50%": 52, "90%": 134}, "percent_of_heat_by_frequency_cm-1": {"0 to 25": 29, "25 to 50": 20, "50 to 75": 21, "75 to 100": 15, "100 to 125": 3, "125 to 150": 4, "150 to 175": 0, "175 to 200": 0, "200 to 225": 3, "over 225": 4}, "percent_of_heat_by_branch": {"1": 14, "2": 17, "3": 16, "4": 2, "5": 4, "6": 3, "7 to 24": 45}, "modes_that_carry_the_most_heat": [{"branch": 3, "at": "q = (1/11, 0, 0)", "equivalent_wavevectors": 4, "frequency_cm-1": 21, "speed_km_per_s": 3.5, "lifetime_ps": 24, "percent_of_heat": 3.4}, {"branch": 2, "at": "q = (1/11, 1/11, 0)", "equivalent_wavevectors": 4, "frequency_cm-1": 18, "speed_km_per_s": 2.2, "lifetime_ps": 54, "percent_of_heat": 2.6}, {"branch": 3, "at": "q = (1/11, 0, 1/5)", "equivalent_wavevectors": 8, "frequency_cm-1": 32, "speed_km_per_s": 3.5, "lifetime_ps": 10, "percent_of_heat": 2.5}, {"branch": 1, "at": "q = (1/11, 0, 0)", "equivalent_wavevectors": 4, "frequency_cm-1": 10, "speed_km_per_s": 1.8, "lifetime_ps": 70, "percent_of_heat": 2.4}, {"branch": 1, "at": "q = (1/11, 0, 1/5)", "equivalent_wavevectors": 8, "frequency_cm-1": 13, "speed_km_per_s": 1.5, "lifetime_ps": 52, "percent_of_heat": 2.3}, {"branch": 2, "at": "q = (1/11, 0, 0)", "equivalent_wavevectors": 4, "frequency_cm-1": 13, "speed_km_per_s": 2.2, "lifetime_ps": 42, "percent_of_heat": 2.3}, {"branch": 3, "at": "q = (0, 0, 1/5)", "equivalent_wavevectors": 2, "frequency_cm-1": 24, "speed_km_per_s": 4.3, "lifetime_ps": 21, "percent_of_heat": 2.2}, {"branch": 1, "at": "q = (1/11, 1/11, 0)", "equivalent_wavevectors": 4, "frequency_cm-1": 10, "speed_km_per_s": 1.2, "lifetime_ps": 120, "percent_of_heat": 1.9}], "heat_capacity_weighted_anharmonic_linewidth_percent_of_frequency": 4.0, "cubic_forces_at_classical_thermal_displacements_percent_of_harmonic": 22, "four_phonon_percent_of_heat_carrying_phonons_scattering": 32, "tunnelling_percent_of_conductivity": 9}, "ground_state": {"method": "r²SCAN", "program": "dft", "energy_above_hull_meV_per_atom": 20, "magnetic_order": "none"}, "notes_on_the_results": {"notes": ["The conductivity would be 54% higher without four-phonon scattering, and unchanged in the relaxation-time approximation.", "Our own correction for the longest sound waves, which phono3py's mesh samples poorly, gives 9% of the conductivity.", "At 300 K its phonons are strongly damped. Heat then also shifts their frequencies, which is left out, and can change the value by a third or more.", "A separate calculation of its harmonic spectrum, by frozen waves, found no imaginary mode at its own wavevectors.", "The remaining notes are on the crystal's structure and ground state.", "The crystal lies 20 meV per atom above another structure of this formula, one from Alexandria in space group I-4."]}, "run_times": {"this_property": ["Drawing of randomly displaced supercells: 1 s on 4 vCPUs (Intel Xeon).", "r²SCAN single point, 102 runs: from 8 s (32 atoms, 12 k-points) to 45 s (40 atoms, 24 k-points) on 16 vCPUs, summing to 21 min.", "r²SCAN single point, 42 runs: from 11 s (24 atoms, 9 k-points) to 40 s (24 atoms, 18 k-points) on 4 vCPUs (AMD EPYC), summing to 17 min.", "r²SCAN DFPT permittivity and Born charges with their ground state (8 atoms, 200 k-points, 960-point non-uniform k-mesh for the field's response in a reduced basis): 3.8 min on 16 vCPUs (AMD EPYC).", "phono3py and FourPhonon, phonon Boltzmann transport with three-phonon scattering and randomly sampled four-phonon processes, after a fit of force constants to given forces (8 atoms, 1,210 three-phonon q-points): 3.2 min on 16 vCPUs (AMD EPYC).", "Together these used 8.6 vCPU-hours."]}}